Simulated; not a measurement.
{"formula": "HfZrPdCu", "space_group": "Amm2", "property": "electric field gradients and quadrupole couplings", "method": {"name": "r²SCAN", "program": "our DFT code", "known_error": "In our tests on 74 crystals, none a known magnet or with a U, 83 quadrupole couplings lay typically 10% from the measured ones, but small ones can be far off, and in four salts with nearly degenerate d orbitals Fe's Mössbauer splittings were mostly 1.6 to 3 times too large."}, "notes": ["The gradients are for atoms at rest. Vzz is the tensor's principal value of largest size. A coupling is the size of eQVzz/h, for the isotope's tabulated quadrupole moment Q (Stone, IAEA, INDC(NDS)-0833, 2021).", "Spin–orbit coupling is left out, which can move the gradients at and beside Hf. In our tests it moved some heavy elements' by next to nothing, and Bi's in Bi₂Se₃ by over half.", "The gradient at Pd is what is left of large parts that cancel. In our repeats of gradients over 0.3 × 10²¹ V/m² that passed our other checks, our DFT code's and VASP's sizes differed by over a quarter at 3 of 36 sites of Pd and 12 of 55 of Pt.", "The gradients are those of the magnetic state, whose order, uneven filling of the orbitals or slight distortion can give a site a gradient or an asymmetry that the structure's symmetry forbids. Where it makes a site's atoms differ, the largest is given. An NQR line leaves out the hyperfine field of that order, which would split it."], "caution": "Some of these results are doubtful; see the notes after them.", "values": {"sites": {"Hf": {"Vzz_1e21_V_per_m2": 2.79, "asymmetry": 0.58, "isotope": "177Hf", "quadrupole_coupling_size_MHz": 227, "highest_NQR_line_MHz": 47.0}, "Zr": {"Vzz_1e21_V_per_m2": 1.92, "asymmetry": 0.57, "isotope": "91Zr", "quadrupole_coupling_size_MHz": 8.17, "highest_NQR_line_MHz": 2.32}, "Pd": {"Vzz_1e21_V_per_m2": 9.96, "asymmetry": 0.01, "isotope": "105Pd", "quadrupole_coupling_size_MHz": 159, "highest_NQR_line_MHz": 47.7}, "Cu": {"Vzz_1e21_V_per_m2": 4.16, "asymmetry": 0.17, "Vzz_axis": "along b", "isotope": "63Cu", "quadrupole_coupling_size_MHz": 22.1, "highest_NQR_line_MHz": 11.1}}}, "structure": {"cell": {"a": 4.252, "b": 3.309, "c": 10.257}, "sites": [["Hf", "2a", 0, 0, 0], ["Zr", "2b", 0.5, 0, 0.2902], ["Pd", "2b", 0.5, 0, 0.5652], ["Cu", "2a", 0, 0, 0.7271]], "relaxed_in": "r²SCAN", "starting_structure": "a calculated one from the Alexandria database"}, "ground_state": {"method": "r²SCAN", "program": "our DFT code", "energy_above_hull_meV_per_atom": 45, "magnetic_order": "antiferromagnetic", "kind_of_order_is_decided_in_this_method": false}, "notes_on_the_results": {"notes": ["By Löwdin's projections, Cu's d orbitals hold 9.62 electrons, and dxy + dx²−y² − (dxz + dyz)/2 − dz² is −0.03, with z along the axis of Vzz. These counts move charge from anions to cations, so they compare only between sites with like neighbours, and to about 0.03 electron. A positive imbalance makes Vzz more positive, but uneven p orbitals, which aren't counted, often outweigh it.", "At Hf, Zr and Pd, a coarser mesh of k-points may change the gradient by up to a quarter, or by 0.04 × 10²¹ V/m² where it is small.", "The remaining notes are on the crystal's structure and ground state.", "The magnetic order is undecided, since the lowest states are too close to rank with confidence. DFT often gives a metal weak moments that the real one lacks, so this one's may not be real."]}, "run_times": {"this_property": ["Our DFT code, r²SCAN single point with electric field gradients, 2 runs (8 atoms, spin-polarised): 4.6 min (1,320 k-points) and 10 min (2,808 k-points) on 16 vCPUs (Intel Xeon).", "Our DFT code, r²SCAN single point (8 atoms, 1,440 k-points, spin-polarised): 6.5 min on 16 vCPUs (Intel Xeon).", "Together these used 5.7 vCPU-hours."]}}